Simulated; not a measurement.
{"formula": "LiPuSe2", "space_group": "R-3m", "property": "band gap", "method": {"name": "HSE06, without phonons or spin–orbit coupling", "program": "dft", "known_error": "We have no test on such magnets, and in our tests on four magnetic dioxides of actinides HSE06 missed the measured gap by 0.3 eV on average."}, "notes": ["The least direct gap is taken within one spin.", "Spin–orbit coupling, which is left out, splits a partly filled f shell, and may change this gap markedly.", "Coordinates of k are in the reciprocal axes of the conventional cell.", "The remaining notes are on the crystal's structure and ground state.", "A partly filled 5f shell has several states in r²SCAN, and a calculation can end in one that is up to 0.1 eV per atom above the lowest, with another gap and another ranking of the magnetic orders.", "r²SCAN puts the filled 5f levels of plutonium too high and the empty ones too low, so the real gap may be much wider than r²SCAN's.", "r²SCAN can choose the wrong magnetic order, or give one to a crystal that really has none."], "caution": "The crystal's structure or ground state is in some doubt; see the notes after the results.", "values": {"band_gap_eV": 1.32, "gap_type": "indirect", "valence_top_at": "Γ", "conduction_bottom_at": "zone-boundary point k = (0, 0.5, 1)", "least_direct_gap_eV": 2.2, "least_direct_gap_at": "zone-boundary point k = (0, 0.5, 1)", "band_gap_with_spin_orbit_eV": null}, "structure": {"cell": {"a": 4.185, "c": 19.378}, "sites": [["Li", "3a", 0, 0, 0], ["Pu", "3b", 0, 0, 0.5], ["Se", "6c", 0, 0, 0.2516]], "relaxed_in": "r²SCAN", "starting_structure": "a calculated one from the Alexandria database"}, "ground_state": {"method": "r²SCAN", "program": "dft", "energy_above_hull_meV_per_atom": 0, "band_gap_eV": 0.24, "band_gap_with_spin_orbit_eV": 0.28, "magnetic_order": "ferromagnetic", "kind_of_order_is_decided_in_this_method": false}, "notes_on_the_results": {"notes": ["Both edges belong to the majority spin.", "HSE06 with spin–orbit coupling isn't set up here for magnets. The change that the coupling makes in r²SCAN would leave a gap of 1.36 eV, but what it does to this partly filled shell there needn't hold in HSE06.", "The remaining notes are on the crystal's structure and ground state.", "The ground state's moments on plutonium are the spins alone, without the orbital moments that spin–orbit coupling brings. The real moments on plutonium, and their order, may be quite different, or they may vanish.", "The magnetic order is undecided, since the lowest states are too close to rank with confidence.", "A distortion to a lower symmetry strains the crystal by up to 0.7%, which is averaged out in the structure that is given."]}, "run_times": {"this_property": ["HSE06 single point with band energies, 2 runs (4 atoms, 75 k-points, bands at 8 k-points, spin-polarised): 61 s to 2.7 min each on 16 vCPUs.", "PBEsol+U single point, 2 runs (4 atoms, 30 k-points, spin-polarised): 9 to 13 s each on 4 vCPUs (Intel Xeon).", "PBEsol+U search for the lowest filling of the orbitals (4 atoms, 30 k-points, spin-polarised, light settings): 38 s on 4 vCPUs (Intel Xeon).", "Together these used 64 vCPU-minutes."]}}